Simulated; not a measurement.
{"formula": "C2H6S2", "space_group": "P2_1/c", "property": "relaxed structure and formation energy", "method": {"name": "r²SCAN+rVV10", "program": "dft", "known_error": "On molecular and organic crystals with hydrogen in our tests, none with a Hubbard U, it put 14 formation energies 0.1 eV per atom below their measured enthalpies, and made volumes 5% too small, on average. Its competing phases and elements may have used any of our builds. Put on one zero, their energies agreed within 0.13 meV per atom in nine of ten, but about one magnetic run in fifty ended in another state."}, "notes": ["The hull is built from a list of measured and predicted phases of these elements, in the same method. Most of those were relaxed by a learned potential and then loosely by DFT, which in a few left the potential's cell as it was.", "The formation energy leaves out zero-point energy, which matters with so much hydrogen.", "The cohesive energy is relative to free atoms, and not to free molecules.", "An organic compound can lie far above the hull and still keep, since its bonds change only over high barriers.", "The groups are judged by their atoms' distances, and leave out bonds to metals.", "A label such as C1 counts that element's sites, in the structure's order.", "The formation energy is relative to graphite, H₂ molecules and orthorhombic S₈.", "Another structure of this formula may hold other molecules, as an isomer does, and then isn't a form of the same compound.", "In a crystal of molecules, the gap in r²SCAN+rVV10 was typically 35 to 45% narrower than by G₀W₀ in our tests."], "structure": {"cell": {"a": 8.393, "b": 6.373, "c": 8.302, "beta": 95.22}, "sites": [["C", "4e", 0.0866, 0.0588, 0.1945], ["C", "4e", 0.3653, 0.7111, 0.4581], ["H", "4e", 0.0189, 0.5593, 0.2381], ["H", "4e", 0.0724, 0.1739, 0.0967], ["H", "4e", 0.1044, 0.5961, 0.6435], ["H", "4e", 0.2879, 0.617, 0.3738], ["H", "4e", 0.3939, 0.6214, 0.5692], ["H", "4e", 0.4753, 0.7464, 0.9059], ["S", "4e", 0.2609, 0.1409, 0.3238], ["S", "4e", 0.2646, 0.554, 0.0182]], "relaxed_in": "r²SCAN+rVV10", "before_relaxation": {"source": "a calculated one from the Materials Project", "space_group": "P2_1/c", "cell": {"a": 9.006, "b": 6.653, "c": 8.746, "beta": 94.15}, "sites": [["C", "4e", 0.0932, 0.0582, 0.1983], ["C", "4e", 0.3647, 0.7244, 0.4438], ["H", "4e", 0.0075, 0.5611, 0.2384], ["H", "4e", 0.083, 0.1693, 0.1049], ["H", "4e", 0.1091, 0.5912, 0.649], ["H", "4e", 0.3003, 0.6359, 0.3566], ["H", "4e", 0.385, 0.6321, 0.5477], ["H", "4e", 0.4717, 0.7287, 0.903], ["S", "4e", 0.2548, 0.1346, 0.3209], ["S", "4e", 0.261, 0.558, 0.0027]]}}, "values": {"formation_energy_eV_per_atom": -0.144, "energy_above_hull_meV_per_atom": 49, "cohesive_energy_eV_per_atom": 3.7, "band_gap_eV": 3.92, "gap_is_direct": false, "least_direct_gap_eV": 3.97, "density_g_per_cm3": 1.41, "volume_Å3_per_atom": 11.06, "magnetic_order": "none", "covalent_groups_of_non_metals_per_formula_unit": {"C2H6S2": 1}, "dimensions_of_bonding": 0, "is_polar": false, "nearest_neighbours_Å": {"C–H": 1.09, "C–S": 1.81}, "neighbours": {"C1 and C2": "3 H at 1.09 Å and 1 S at 1.81 Å", "H1, H2, H3, H4, H5 and H6": "1 C at 1.09 Å", "S1 and S2": "1 C at 1.81 Å and 1 S at 2.04 Å (C–S–S 104 to 105°)"}, "lowest_mixture_of_other_formulas": [{"formula": "CH4", "space_group": "I-43m", "share_of_atoms": 0.75, "formation_energy_eV_per_atom": -0.258, "structure_is_from": "the Materials Project"}, {"formula": "S", "share_of_atoms": 0.2}, {"formula": "C", "share_of_atoms": 0.05}], "energy_above_that_mixture_meV_per_atom": 49}, "notes_on_the_results": {"notes": ["DFT reaches this structure both by itself and after a learned potential has taken the relaxation's first steps. No distortion of lower symmetry was looked for, except any that an order of spins or orbitals brings, so the crystal may be unstable against one.", "The strongest bonds, judged by their lengths, form separate C₂H₆S₂ groups, and the shortest contact between those is H–H at 2.43 Å. Between atoms other than H it is C–C at 3.50 Å.", "Another structure of this formula, one from the Materials Project in space group P2_1/c too, lies 2 meV per atom above the crystal, which counts as a tie, and its volume is about 2% larger.", "No moments survive from a start with parallel spins.", "The band gap is indirect, from the zone-boundary point k = (0.5, 0.5, −0.5) to the zone-boundary point k = (0.5, 0, 0). The least direct gap lies at the zone-boundary point k = (0.5, 0, 0). Here k is in the reciprocal axes of the conventional cell."]}, "run_times": {"relaxation_and_ground_state": ["The learned potential PET-MAD, first guess at the structure, which DFT may not use (40 atoms): 22 s on 4 vCPUs (Intel Xeon).", "r²SCAN+rVV10 single point, 2 runs (40 atoms, 24 k-points, spin-polarised): 8 to 17 s each on 16 vCPUs (Intel Xeon).", "r²SCAN+rVV10 relaxation, 4 runs (40 atoms): from 8 s (18 k-points, 2 steps) to 29 s (90 k-points, 2 steps) on 16 vCPUs (Intel Xeon), summing to 70 s.", "r²SCAN+rVV10 single point with band energies, 3 runs (40 atoms, 24 k-points): from 6 s (bands at 59 k-points) to 18 s (bands at 74 k-points) on 16 vCPUs, summing to 32 s.", "Together these used 35 vCPU-minutes."]}}